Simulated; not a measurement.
{"formula": "SrZrO3", "space_group": "Cmcm", "property": "band gap's change with temperature", "method": {"name": "the non-adiabatic theory of Allen, Heine and Cardona, with r²SCAN's electrons and harmonic phonons from displaced atoms in a supercell", "program": "VASP 6.6.1, with our DFT code for the Born charges and the electronic permittivity; phonopy 4.13.0 to test the phonons; and our own scripts for the force constants", "known_error": "In our tests on tetrahedral group IV, III–V and II–VI semiconductors, 12 slopes near 300 K were typically 12% off measurement, mostly too gentle, and 15 zero-point shifts 40% off (most against the values in Miglio et al., arXiv:2011.12765), mostly too large in size, but other crystals may err far more: in LiH the method missed nearly all of the gap's measured fall from 0 to 300 K."}, "notes": ["The remaining notes are on the crystal's structure and ground state.", "A real form can lie above another if it is made at high pressure or temperature. DFT can also misrank two forms, as r²SCAN puts rutile above anatase, and hcp Co above bcc.", "The gap in r²SCAN is typically 20 to 30% too narrow, by our tests."], "structure": {"cell": {"a": 8.176, "b": 8.267, "c": 8.24}, "sites": [["Sr", "4c", 0, 0.0063, 0.25], ["Sr", "4c", 0, 0.5116, 0.25], ["Zr", "8d", 0.25, 0.25, 0], ["O", "8e", 0.2088, 0, 0], ["O", "8f", 0, 0.2882, 0.0443], ["O", "8g", 0.2036, 0.7453, 0.25]], "relaxed_in": "r²SCAN", "starting_structure": "a calculated one from the Materials Project"}, "values": {"slope_at_300_K_meV_per_K": null, "zero_point_shift_meV": null, "shift_at_300_K_meV": null}, "ground_state": {"method": "r²SCAN", "program": "our DFT code", "energy_above_hull_meV_per_atom": 7, "band_gap_eV": 4.1, "magnetic_order": "none"}, "notes_on_the_results": {"notes": ["No shift is given. In r²SCAN it has an imaginary phonon, of 10i meV, at Γ, so there are no harmonic vibrations to average over. Anharmonicity, which is left out, may still hold a warm crystal in this structure.", "The remaining notes are on the crystal's structure and ground state.", "The crystal lies 7 meV per atom above another structure of this formula, a measured one (COD 1528398) in space group Pnma."]}, "run_times": {"this_property": ["Our DFT code, r²SCAN single point (20 atoms, 32 k-points): 12 s on 4 vCPUs (AMD EPYC).", "Our DFT code, r²SCAN DFPT permittivity and Born charges with their ground state (20 atoms, 32 k-points, further k-points of its own for the field's response): 16 s on 16 vCPUs (AMD EPYC).", "The learned potential PET-OMAD, relaxation, and quasi-harmonic phonons in supercells (20-atom unit cell): 3.9 min on 4 vCPUs (AMD EPYC).", "The learned potential PET-MAD, relaxation, and quasi-harmonic phonons in supercells (20-atom unit cell): 8.1 min on 4 vCPUs (AMD EPYC)."]}}